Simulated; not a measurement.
{"formula": "Sr2NiRuO6", "space_group": "Fm-3m", "property": "plasma frequency and Fermi velocity", "method": {"name": "r²SCAN+U (U = 2.4 eV on Ni)", "program": "The DFT code and BoltzTraP2 26.3.1", "known_error": "In our tests on 28 metals, its plasma frequencies missed the measured ones by 13% in the median and were mostly too high, most of all in the magnets Fe and FeSn, at 1.7 and 2.6 times the measured."}, "notes": ["BoltzTraP2 interpolated the bands from 165 irreducible k-points. The sums over the Fermi surface are at 300 K, without spin–orbit coupling. The plasma frequency is Drude's, unscreened. All electrons are taken to have one mean free path λ, which isn't calculated. Correlations that make electrons heavier are left out.", "These figures depend on the U, and this method can leave a real Mott insulator metallic.", "These are the figures of the magnetic order that is given, and can change much with that order.", "The remaining notes are on the crystal's structure and ground state.", "r²SCAN+U can choose the wrong magnetic order, or give one to a crystal that really has none."], "caution": "The crystal's structure or ground state is in some doubt; see the notes after the results.", "values": {"plasma_frequency_eV": 1.77, "rms_fermi_velocity_1e5_m_per_s": 1.89, "resistivity_times_mean_free_path_1e-16_ohm_m2": 30.4, "spin_polarisation_of_current_percent": 100}, "structure": {"cell": {"a": 7.836}, "sites": [["Sr", "8c", 0.25, 0.25, 0.25], ["Ni", "4a", 0, 0, 0], ["Ru", "4b", 0.5, 0.5, 0.5], ["O", "24e", 0.2568, 0, 0]], "relaxed_in": "r²SCAN+U (U = 2.4 eV on Ni)", "starting_structure": "a calculated one from the Materials Project"}, "ground_state": {"method": "r²SCAN+U", "program": "dft", "energy_above_hull_meV_per_atom": 12, "magnetic_order": "ferromagnetic"}, "notes_on_the_results": {"notes": ["The mean plasma frequency is 1.77 eV for the majority spin and 0.00 eV for the minority spin, which add in squares. In these sums the two spins have 0.40 and 0.00 states per eV and atom. With one relaxation time, the current's spin polarisation is 100%, in favour of the majority spin.", "The remaining notes are on the crystal's structure and ground state.", "The Ru ions lie on a symmetry axis and, by a rough count from the net moment, may have their d level partly filled. Uniform strains that split it led to no clearly lower state, but no run started from a Jahn–Teller distortion that alternates from ion to ion. So r²SCAN+U could have missed a gap that needs such a distortion, or an order of the orbitals or charges.", "The crystal comes out as a metal with its U, which suits insulators: a U favours moments, and an order of charges or orbitals that would open a gap can be missed.", "The ground state leaves out spin–orbit coupling, which is strong on Ru, and can change or remove the moments, and with them the order and any gap."]}, "run_times": {"this_property": ["r²SCAN+U single point with band energies, 5 runs (10 atoms, 1,024 k-points, spin-polarised): from 9 s (bands at 35 k-points) to 23 s (bands at 320 k-points) on 16 vCPUs (AMD EPYC), summing to 80 s.", "BoltzTraP2, band interpolation and Boltzmann transport, 3 runs (10 atoms, 5 bands): from 5 s (35 irreducible k-points) to 6 s (165 irreducible k-points) on 4 vCPUs (AMD EPYC), summing to 16 s.", "Together these used 22 vCPU-minutes."]}}